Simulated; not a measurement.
{"formula": "CaNb2O6", "space_group": "Pbam", "property": "effective masses", "method": {"name": "r²SCAN without spin–orbit coupling or phonons, as the bare bands' conductivity masses, averaged over each edge's carriers at 300 K", "program": "The DFT code and BoltzTraP2 26.3.1", "known_error": "In our tests against HSE06 with spin–orbit coupling, r²SCAN's mean masses were 8% off for the electrons of 12 semiconductors and 13% off for the holes of nine, which were mostly too light."}, "notes": ["A carrier's mass is the harmonic mean over directions.", "The distance to the next band is the least at one k-point, among the states within 0.1 eV of the edge.", "Coordinates of k are in the reciprocal axes of the conventional cell.", "The remaining notes are on the crystal's structure and ground state.", "In a wide-gap oxide of Ti, V, Nb, Ta, Mo or W, the gap in r²SCAN is typically 0 to 15% below the measured edge of absorption, by our tests."], "structure": {"cell": {"a": 5.53, "b": 11.225, "c": 3.792}, "sites": [["Ca", "2a", 0, 0, 0], ["Nb", "4h", 0.0399, 0.3578, 0.5], ["O", "4g", 0.1126, 0.3764, 0], ["O", "4h", 0.1068, 0.7888, 0.5], ["O", "4h", 0.2322, 0.5375, 0.5]], "relaxed_in": "r²SCAN", "starting_structure": "a guess, made by putting other elements into another crystal's structure, and relaxing or resizing it with learned potentials"}, "values": {"electron_mass_mₑ": 0.83, "electron_masses_by_direction_mₑ": {"along c": 0.41, "along a": 1.7, "along b": 1.8}, "electron_density_of_states_mass_mₑ": 1.0, "effective_density_of_conduction_states_at_300_K_per_cm3": 2.6e+19, "conduction_bottom_at": "Γ", "distance_to_the_next_conduction_band_eV": 0.16, "hole_mass_mₑ": 2.6, "hole_masses_by_direction_mₑ": {"along c": 1.6, "along b": 2.9, "along a": 6.2}, "hole_density_of_states_mass_mₑ": 4.0, "effective_density_of_valence_states_at_300_K_per_cm3": 2e+20, "valence_top_at": "near k = (0.23, 0, 0.5)", "distance_to_the_next_valence_band_eV": 0.01}, "ground_state": {"method": "r²SCAN", "program": "dft", "energy_above_hull_meV_per_atom": 61, "magnetic_order": "none"}, "notes_on_the_results": {"notes": ["The remaining notes are on the crystal's structure and ground state.", "The crystal lies 61 meV per atom above another structure of this formula, a measured one (COD 9000191) in space group Pbcn."]}, "run_times": {"this_property": ["r²SCAN single point with band energies, 6 runs (18 atoms, 40 k-points): from 10 s (bands at 50 k-points) to 15 s (bands at 320 k-points) on 16 vCPUs (AMD EPYC), summing to 78 s.", "r²SCAN single point with band energies (18 atoms, 40 k-points, bands at 1 k-point): 10 s on 4 vCPUs (AMD EPYC).", "BoltzTraP2, band interpolation and Boltzmann transport (18 atoms, 6 bands, 684 irreducible k-points): 29 s on 4 vCPUs (AMD EPYC).", "Together these used 23 vCPU-minutes."]}}